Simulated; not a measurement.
{"formula": "C12H2AgCl2N4", "space_group": "P2/c", "property": "band gap", "method": {"name": "HSE06, without phonons or spin–orbit coupling", "program": "dft", "known_error": "In our tests HSE06 closed several narrow gaps, of up to 0.3 eV, and an optical one of 0.75 eV. A zero can also be false where the real crystal has a lower symmetry."}, "notes": ["The calculation keeps the crystal's symmetry, so it could miss a gap that needs orbitals or charges to order, or atoms to pair."], "caution": "The crystal's structure or ground state is in some doubt; see the notes after the results.", "values": {"band_gap_eV": 0.0}, "structure": {"cell": {"a": 6.724, "b": 3.473, "c": 22.503, "beta": 90.69}, "sites": [["Ag", "2e", 0, 0.1103, 0.25], ["C", "4g", 0.2968, 0.3122, 0.651], ["C", "4g", 0.332, 0.3614, 0.5272], ["C", "4g", 0.3376, 0.3768, 0.4665], ["C", "4g", 0.3821, 0.4492, 0.3299], ["C", "4g", 0.4747, 0.4517, 0.6268], ["C", "4g", 0.4932, 0.4815, 0.564], ["N", "4g", 0.1491, 0.2035, 0.6714], ["N", "4g", 0.2752, 0.3792, 0.2905], ["H", "4g", 0.1986, 0.2526, 0.5478], ["Cl", "4g", 0.1313, 0.2191, 0.4273]], "relaxed_in": "r²SCAN+rVV10", "starting_structure": "a measured one from the Crystallography Open Database"}, "ground_state": {"method": "r²SCAN+rVV10", "program": "dft", "energy_above_hull_meV_per_atom": 454, "band_gap_eV": 0.0, "magnetic_order": "none"}, "notes_on_the_results": {"notes": ["The remaining notes are on the crystal's structure and ground state.", "The ground state's Fermi level lies about 0.4 eV above a gap of about 0.3 eV, with 2 electrons between them for every 42 atoms, and about 0.4 eV below a gap of about 1.9 eV, with 2 holes between them for every 42 atoms. A functional without exact exchange, or a high symmetry, can spread out a carrier that the real crystal traps."]}, "run_times": {"this_property": ["HSE06 single point with band energies (42 atoms, 30 k-points, bands at 10 k-points): 5.5 min on 32 vCPUs (AMD EPYC).", "HSE06 single point (42 atoms, 30 k-points): 2.1 min on 32 vCPUs (AMD EPYC).", "Together these used 4.1 vCPU-hours."]}}